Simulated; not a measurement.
{"formula": "C20H18B2N2O12", "space_group": "P-1", "property": "orbital make-up of the electronic states", "method": {"name": "r²SCAN+rVV10, with Löwdin's projections of the states", "program": "our DFT code", "known_error": "In our tests on 61 crystals, our DFT code and VASP agreed within 0.05 eV on a centre and 1 point on a share nine times in ten, but another choice of orbitals often changes a share by 10 to 60% of itself, and typically moves a centre by 0.1 eV, or by 0.3 for an early metal's d and 0.7 for a metal's p."}, "notes": ["Our DFT code projects the states on free atoms' orbitals, made orthogonal by Löwdin's method, and our own script averages over energy, so counts and shares are approximate.", "A shell's centre is the mean energy of the middle 80% of its filled states, over all its element's atoms, and its marks are the means around their 10% and 90% points. Its count includes its share of the bonds, so a formally empty shell has one too.", "Energies are from the valence-band top, and states are counted down to −12 eV. A shell may have gaps between its marks, so its centre is a mean and needn't be a level. Weight in a distant band can pull a mark far out, and the centre too.", "The shares of the highest filled and the lowest empty state are means over any states that are degenerate with them. Those within 0.3 eV can differ, since a flatter band nearby can outweigh that state.", "The rest of the states lies in shells that aren't named, such as most elements' outer s, or in no orbital, as between the atoms.", "The remaining notes are on the crystal's structure and ground state.", "In a crystal of molecules, the gap in r²SCAN+rVV10 was typically 35 to 45% narrower than by G₀W₀ in our tests."], "caution": "Some of these results are doubtful; see the notes after them.", "structure": {"cell": {"a": 6.246, "b": 8.883, "c": 9.462, "alpha": 82.11, "beta": 71.45, "gamma": 88.92}, "sites": [["C", "2i", 0.0066, 0.0622, 0.1293], ["C", "2i", 0.029, 0.381, 0.7186], ["C", "2i", 0.0355, 0.1048, 0.2718], ["C", "2i", 0.0353, 0.3005, 0.6018], ["C", "2i", 0.1635, 0.959, 0.0621], ["C", "2i", 0.1633, 0.8937, 0.9365], ["C", "2i", 0.2002, 0.3551, 0.7839], ["C", "2i", 0.3464, 0.7786, 0.8919], ["C", "2i", 0.369, 0.2525, 0.7324], ["C", "2i", 0.3655, 0.1773, 0.6153], ["H", "2i", 0.0888, 0.6883, 0.4564], ["H", "2i", 0.1995, 0.4156, 0.876], ["H", "2i", 0.1989, 0.1462, 0.4634], ["H", "2i", 0.244, 0.7757, 0.6986], ["H", "2i", 0.2935, 0.9258, 0.1119], ["H", "2i", 0.3138, 0.3678, 0.0816], ["H", "2i", 0.4285, 0.4115, 0.2792], ["H", "2i", 0.5012, 0.2319, 0.783], ["H", "2i", 0.4926, 0.0975, 0.5685], ["B", "2i", 0.1673, 0.5045, 0.2292], ["O", "2i", 0.1214, 0.8214, 0.6414], ["O", "2i", 0.1779, 0.4304, 0.1111], ["O", "2i", 0.202, 0.062, 0.3086], ["O", "2i", 0.3104, 0.4858, 0.312], ["O", "2i", 0.3792, 0.725, 0.7676], ["O", "2i", 0.4579, 0.7403, 0.9775], ["N", "2i", 0.1993, 0.2024, 0.5537]], "relaxed_in": "r²SCAN+rVV10", "starting_structure": "a measured one from the Crystallography Open Database"}, "values": {"filled_shells": {"C 2p": {"electrons_per_atom": 2.6, "centre_eV": -4.57, "lower_mark_eV": -9.6, "upper_mark_eV": -0.8}, "H 1s": {"electrons_per_atom": 0.6, "centre_eV": -6.02, "lower_mark_eV": -9.8, "upper_mark_eV": -2.6}, "B 2p": {"electrons_per_atom": 1.3, "centre_eV": -3.93, "lower_mark_eV": -7.9, "upper_mark_eV": -2.0}, "O 2p": {"electrons_per_atom": 4.8, "centre_eV": -2.97, "lower_mark_eV": -7.4, "upper_mark_eV": -0.4}, "N 2p": {"electrons_per_atom": 3.5, "centre_eV": -6.27, "lower_mark_eV": -10.7, "upper_mark_eV": -1.8}}, "shares_within_0.3_eV_of_the_valence_band_top_percent": {"O 2p": 75, "C 2p": 23, "the rest": 2}, "shares_within_0.3_eV_of_the_conduction_band_bottom_percent": {"C 2p": 71, "O 2p": 25, "the rest": 3}, "shares_of_the_highest_filled_state_percent": {"O 2p": 91, "C 2p": 7, "N 2p": 1, "the rest": 2}, "shares_of_the_lowest_empty_state_percent": {"C 2p": 71, "O 2p": 25, "B 2p": 1, "the rest": 3}}, "ground_state": {"method": "r²SCAN+rVV10", "program": "our DFT code", "energy_above_hull_meV_per_atom": 205, "magnetic_order": "none"}, "notes_on_the_results": {"notes": ["What a shell has below the lowest energy that is counted, as in the 2s bands of N, O and F, is left out, so its count can be short. That limit may run through a band here, so the marks and centres of N 2p may depend on it."]}, "run_times": {"this_property": ["Our DFT code, r²SCAN+rVV10 single point with density of states (54 atoms, 45 k-points, 490-point k-mesh for the density of states): 2.5 min on 16 vCPUs (AMD EPYC)."]}}